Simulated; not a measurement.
{"formula": "SrPtGa3", "space_group": "I4mm", "property": "optical response and colour of a metal", "method": {"name": "r²SCAN", "program": "dft", "known_error": "In our tests on 21 metals, its reflectance near 633 nm missed the measured one by 4 percentage points in the median, but by 19 to 28 in copper, TiN and AuAl₂, and in an earlier test by 38 in VN."}, "notes": ["The spectrum is that of independent particles, without local fields or spin–orbit coupling. The free electrons' damping isn't calculated, but taken as 0.1 eV. The transitions between bands are smeared by 0.1 eV, and their lifetimes, which would smooth peaks and dips, are left out.", "A reflectance is a flat surface's at normal incidence, and the colour is that of its mirror reflection in daylight. They and ε are means over polarisations. The film is free-standing and has that mean ε, and the sunlight is AM1.5G. The sphere is far smaller than the wavelength, and a value for a range is a mean over photon energy.", "The lowest plasmon is taken as the first energy at which ε₁ rises through zero with an ε₂ under 2, or under 5 if that zero is sharp. The strongest peak of energy loss can lie far higher. Over 8 eV ε₁ often grazes zero, so the plasmon can be many eV wide, and another zero could have counted. Its energy hasn't been tested against measurement."], "structure": {"cell": {"a": 4.378, "c": 10.663}, "sites": [["Sr", "2a", 0, 0, 0], ["Pt", "2a", 0, 0, 0.3696], ["Ga", "2a", 0, 0, 0.6042], ["Ga", "4b", 0, 0.5, 0.2506]], "relaxed_in": "r²SCAN", "starting_structure": "a calculated one from the Alexandria database"}, "values": {"unscreened_plasma_energy_of_free_electrons_eV": 5.69, "least_unscreened_plasma_energy_over_polarisations_eV": 5.07, "polarisation_of_plasmon_and_onset": "across c", "lowest_plasmon_eV": 13.3, "interband_onset_eV": null, "reflectance_percent": {"450 nm": 61, "550 nm": 71, "633 nm": 73, "650 nm": 73}, "permittivity_at_633_nm": {"ε1": -17, "ε2": 19}, "interband_ε2": {"0.5 eV": 40, "0.75 eV": 32, "1 eV": 28, "1.25 eV": 42, "1.5 eV": 35, "2 eV": 17, "3 eV": 6.0, "5 eV": 5.7}, "plasmonic_quality_−ε1/ε2_at_633_nm": 0.9, "colour_CIELAB": {"L*": 87, "a*": -2, "b*": 9, "C*": 9}, "sunlight_absorbed_by_an_opaque_piece_percent": 32, "daylight_through_a_10_nm_film_percent": 29, "width_of_hyperbolic_range_eV": 0.0, "absorption_of_a_small_sphere_in_water_um2_per_um3": {"400 to 700 nm": 25, "700 to 1350 nm": 3.8}, "mean_interband_ε2_from_800_to_2500_nm": 36}, "ground_state": {"method": "r²SCAN", "program": "dft", "energy_above_hull_meV_per_atom": 22, "magnetic_order": "none"}, "notes_on_the_results": {"notes": ["The free electrons' plasma energy is 5.69 eV (6.0 across c and 5.1 along c). The plasmon is given for light polarised across c, where the crystal conducts best. With the transitions between bands, the lowest plasmon lies at 13.30 eV, where that polarisation's ε₁ rises through zero and ε₂, with the free electrons' part, is 0.71.", "Up to 8 eV, the mean ε₂ of the transitions between bands has local peaks of 41 at 0.6 eV, 45 at 1.3 eV and 8.7 at 3.6 eV. For light polarised across c, the ε₂ of the transitions between bands is already over 1 at 0.3 eV, the lowest energy that is looked at, so no onset is given. A clear window, in which it stays under 1 just above the plasmon, is looked for only where the plasmon lies under 5 eV.", "At 633 nm, depending on the polarisation, it reflects 75% across c and 69% along c, a contrast of 6 points.", "Between 0.5 and 5 eV, a small sphere of it in water absorbs with its most prominent peak at 2.91 eV, where its cross-section for each volume is 53 μm² per μm³ and ε is −3.9 + 5.8i for the polarisation that absorbs most. By 5 eV that cross-section has risen further, to 97. The sphere's plasmon needs ε₁ near −3.5 and a small ε₂.", "From 3.05 eV to 3.50 eV, ε₁ is negative for one polarisation and positive for another, and that is the widest of several such stretches. But to count as hyperbolic it has to be larger in size than ε₂ in both, and no such range is 0.05 eV wide. Within that stretch it comes nearest at 3.16 eV, where ε is −1.9 + 6.7i across c and 0.71 + 7.9i along c.", "The remaining notes are on the crystal's structure and ground state.", "The crystal lies 22 meV per atom above another structure of this formula, one built by analogy with a form of SrPdGa₃, in space group Cmcm."]}, "run_times": {"this_property": ["r²SCAN single point with independent-particle optics (5 atoms, 576 k-points, 40 empty bands): 11 min on 4 vCPUs (AMD EPYC)."]}}